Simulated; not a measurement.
{"formula": "K2NbF7", "space_group": "P2_1/c", "property": "electric field gradients and quadrupole couplings", "method": {"name": "r²SCAN", "program": "dft", "known_error": "In our tests on 74 crystals, 83 quadrupole couplings of various elements lay typically 10% from the measured ones, and within 25% four times in five, though small ones can be far off."}, "notes": ["The gradients are for atoms at rest. Vzz is the tensor's principal value of largest size. A coupling is the size of eQVzz/h, for the isotope's tabulated quadrupole moment Q (Stone, IAEA, INDC(NDS)-0833, 2021). A site's number counts its element's sites in the structure's order.", "The remaining notes are on the crystal's structure and ground state.", "The gap of a halide in r²SCAN is typically 25 to 35% too narrow, by our tests."], "caution": "Some of these results are doubtful; see the notes after them.", "values": {"sites": {"K1": {"Vzz_1e21_V_per_m2": -1.05, "asymmetry": 0.83, "isotope": "39K", "quadrupole_coupling_size_MHz": 1.54, "highest_NQR_line_MHz": 0.852}, "K2": {"Vzz_1e21_V_per_m2": -1.23, "asymmetry": 0.46, "isotope": "39K", "quadrupole_coupling_size_MHz": 1.8, "highest_NQR_line_MHz": 0.931}, "Nb": {"Vzz_1e21_V_per_m2": 6.12, "asymmetry": 0.42, "Vzz_axis": "at 46° to its shortest bond (to F)", "isotope": "93Nb", "quadrupole_coupling_size_MHz": 47.3, "highest_NQR_line_MHz": 7.77}, "F1": {"Vzz_1e21_V_per_m2": 8.6, "asymmetry": 0.49}, "F2": {"Vzz_1e21_V_per_m2": 8.85, "asymmetry": 0.42}, "F3": {"Vzz_1e21_V_per_m2": 7.22, "asymmetry": 0.74}, "F4": {"Vzz_1e21_V_per_m2": 7.48, "asymmetry": 0.61}, "F5": {"Vzz_1e21_V_per_m2": 9.07, "asymmetry": 0.18}, "F6": {"Vzz_1e21_V_per_m2": 7.38, "asymmetry": 0.66}, "F7": {"Vzz_1e21_V_per_m2": 7.17, "asymmetry": 0.62}}}, "structure": {"cell": {"a": 5.774, "b": 12.659, "c": 8.507, "beta": 90.07}, "sites": [["K", "4e", 0.237, 0.2173, 0.4451], ["K", "4e", 0.2378, 0.5599, 0.3204], ["Nb", "4e", 0.2735, 0.6289, 0.7799], ["F", "4e", 0.0433, 0.6075, 0.6111], ["F", "4e", 0.0439, 0.7442, 0.8018], ["F", "4e", 0.1934, 0.6253, 0.0009], ["F", "4e", 0.2077, 0.0216, 0.2914], ["F", "4e", 0.4348, 0.0767, 0.6303], ["F", "4e", 0.4641, 0.7424, 0.2933], ["F", "4e", 0.4662, 0.6099, 0.5914]], "relaxed_in": "r²SCAN", "starting_structure": "a calculated one from the Materials Project"}, "ground_state": {"method": "r²SCAN", "program": "dft", "energy_above_hull_meV_per_atom": 0, "magnetic_order": "none"}, "notes_on_the_results": {"notes": ["By Löwdin's projections, Nb's d orbitals hold 2.65 electrons, and dxy + dx²−y² − (dxz + dyz)/2 − dz² is +0.03, with z along the axis of Vzz. These counts move charge from anions to cations, so they compare only between sites with like neighbours, and to about 0.03 electron. A positive imbalance makes Vzz more positive, but uneven p orbitals, which aren't counted, often outweigh it.", "Where the asymmetry is near 1, Vzz's sign and axis say little."]}, "run_times": {"this_property": ["r²SCAN single point with electric field gradients (40 atoms, 84 k-points): 20 s on 16 vCPUs (AMD EPYC).", "r²SCAN single point (40 atoms, 84 k-points): 35 s on 16 vCPUs (AMD EPYC).", "Together these used 15 vCPU-minutes."]}}